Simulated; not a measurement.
{"formula": "Ca5MgZn", "space_group": "P4/mmm", "property": "relaxed structure and formation energy", "method": {"name": "r²SCAN", "program": "dft", "known_error": "On alloys and other crystals with few anions or none in our tests, it missed measured formation enthalpies by 0.05 eV per atom and volumes by 1.5% on average. Its competing phases and elements may have used any of our builds. Put on one zero, their energies agreed within 0.13 meV per atom in nine of ten, but about one magnetic run in fifty ended in another state."}, "notes": ["A learned potential took the relaxation's first steps, and DFT finished it. No distortion of lower symmetry was looked for, except any that an order of spins or orbitals brings, so the crystal may be unstable against one.", "The hull is built from a list of measured and predicted phases of these elements, in the same method. Most of those were relaxed by a learned potential and then loosely by DFT, which in a few left the potential's cell as it was.", "The states at the Fermi level are averaged over about 0.1 eV.", "A label such as Ca1 counts that element's sites, in the structure's order.", "The formation energy is relative to fcc Ca, hcp Mg and hcp Zn.", "Our list of phases has no other structure of this formula, so none was compared.", "r²SCAN can give a metal moments that are too large, or that the real one lacks, and can choose the wrong order."], "structure": {"cell": {"a": 5.185, "c": 9.057}, "sites": [["Ca", "1a", 0, 0, 0], ["Ca", "4i", 0, 0.5, 0.3043], ["Mg", "1c", 0.5, 0.5, 0], ["Zn", "1b", 0, 0, 0.5]], "relaxed_in": "r²SCAN", "before_relaxation": {"source": "a calculated one from the Alexandria database", "space_group": "P4/mmm", "cell": {"a": 5.187, "c": 9.072}, "sites": [["Ca", "1a", 0, 0, 0], ["Ca", "4i", 0, 0.5, 0.2993], ["Mg", "1c", 0.5, 0.5, 0], ["Zn", "1b", 0, 0, 0.5]]}}, "values": {"formation_energy_eV_per_atom": -0.036, "energy_above_hull_meV_per_atom": 68, "cohesive_energy_eV_per_atom": 1.98, "band_gap_eV": 0.0, "states_at_fermi_level_per_eV_per_atom": 0.65, "unenhanced_sommerfeld_coefficient_mJ_per_K2_per_mol_of_atoms": 1.54, "density_g_per_cm3": 1.98, "volume_Å3_per_atom": 34.78, "magnetic_order": "ferromagnetic", "kind_of_order_is_decided_in_this_method": true, "net_moment_μB_per_formula_unit": 0.95, "dimensions_of_bonding": 3, "is_polar": false, "nearest_neighbours_Å": {"Ca–Zn": 3.14, "Ca–Mg": 3.67}, "neighbours": {"Ca1": "4 Mg at 3.67 Å and 8 Ca at 3.78 Å [cuboctahedron]", "Ca2": "2 Zn at 3.14 Å (111° apart), 7 Ca (1 at 3.54, 4 at 3.67 and 2 at 3.78 Å) and 2 Mg at 3.78 Å", "Mg": "12 Ca (4 at 3.67 and 8 at 3.78 Å) [cuboctahedron]", "Zn": "8 Ca at 3.14 Å [cube]"}, "lowest_mixture_of_other_formulas": [{"formula": "Ca4MgZn", "space_group": "F-43m", "share_of_atoms": 0.857, "formation_energy_eV_per_atom": -0.121, "structure_is_by_analogy": true}, {"formula": "Ca", "share_of_atoms": 0.143}], "energy_above_that_mixture_meV_per_atom": 68}, "run_times": {"relaxation_and_ground_state": ["The learned potential PET-MAD, first guess at the structure, which DFT may not use (7 atoms): 13 s on 4 vCPUs (AMD EPYC).", "r²SCAN single point, 10 runs: from 9 s (7 atoms, 36 k-points, spin-polarised) to 84 s (14 atoms, 64 k-points, spin-polarised, light settings) on 4 vCPUs (AMD EPYC), summing to 4.8 min.", "r²SCAN single point (28 atoms, 49 k-points, spin-polarised, light settings): 21 s on 16 vCPUs (AMD EPYC).", "r²SCAN relaxation, 5 runs (spin-polarised): from 17 s (7 atoms, 384 k-points, 4 steps) to 92 s (28 atoms, 98 k-points, 4 steps) on 16 vCPUs (AMD EPYC), summing to 3.0 min.", "r²SCAN single point with band energies (7 atoms, 392 k-points, bands at 108 k-points, spin-polarised): 17 s on 16 vCPUs (AMD EPYC).", "Together these used 79 vCPU-minutes."]}}